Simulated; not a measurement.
{"formula": "Ru2NbGe", "space_group": "I4/mmm", "property": "plasma frequency and Fermi velocity", "method": {"name": "r²SCAN", "program": "The DFT code and BoltzTraP2 26.3.1", "known_error": "In our tests on 28 metals, its plasma frequencies missed the measured ones by 13% in the median and were mostly too high, most of all in the magnets Fe and FeSn, at 1.7 and 2.6 times the measured."}, "notes": ["BoltzTraP2 interpolated the bands from 301 irreducible k-points. The sums over the Fermi surface are at 300 K, without spin–orbit coupling. The plasma frequency is Drude's, unscreened. All electrons are taken to have one mean free path λ, which isn't calculated. Correlations that make electrons heavier are left out."], "structure": {"cell": {"a": 4.153, "c": 6.812}, "sites": [["Ru", "4d", 0, 0.5, 0.25], ["Nb", "2a", 0, 0, 0], ["Ge", "2b", 0, 0, 0.5]], "relaxed_in": "r²SCAN", "starting_structure": "a calculated one from the Open Quantum Materials Database"}, "values": {"plasma_frequency_eV": 4.29, "rms_fermi_velocity_1e5_m_per_s": 5.05, "resistivity_times_mean_free_path_1e-16_ohm_m2": 13.7, "lowest_plasma_frequency_eV": 2.49, "highest_plasma_frequency_eV": 6.53, "resistivity_times_mean_free_path_along_best_axis_1e-16_ohm_m2": 5.85, "resistivity_times_mean_free_path_along_worst_axis_1e-16_ohm_m2": 41.8}, "ground_state": {"method": "r²SCAN", "program": "dft", "energy_above_hull_meV_per_atom": 40, "magnetic_order": "none"}, "notes_on_the_results": {"notes": ["The plasma frequency is 2.49 eV in the ab plane and 6.53 along c, with a root mean square of 4.29. On their own k-mesh, these sums have 0.41 states per eV and atom at the Fermi level.", "The resistivity times λ is 41.8 × 10⁻¹⁶ Ω m² in the ab plane and 5.85 along c, with a harmonic mean of 13.7."]}, "run_times": {"this_property": ["r²SCAN single point with band energies, 3 runs (4 atoms, 800 k-points): from 7 s (bands at 126 k-points) to 15 s (bands at 320 k-points) on 4 vCPUs (AMD EPYC), summing to 32 s.", "BoltzTraP2, band interpolation and Boltzmann transport, 2 runs (4 atoms, 5 bands): 8 s (126 irreducible k-points) and 9 s (301 irreducible k-points) on 4 vCPUs (AMD EPYC).", "Together these used 3.3 vCPU-minutes."]}}